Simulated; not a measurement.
{"series": "cyclo[C(CH2CH3)(SiCl3)CHCHCHCH]*, on the clean faces of conductors", "what_changes": "the face", "about": "These values are gathered from the members' own records, and the series may have further members that aren't given here. A pair of members is compared in the methods that have both. The methods disagree on it if two put it in opposite orders, each by more than any stated margin, and it's otherwise too close to tell if one is within that margin. Signs are counted likewise. A percentage is null where the mean size is within the margin. Agreement between methods doesn't show that they're right.", "quantities": [{"quantity": "the energy of cyclo[C(CH2CH3)(SiCl3)CHCHCHCH](g) → cyclo[C(CH2CH3)(SiCl3)CHCHCHCH]*, in eV", "methods_and_checks": ["Plane-wave PAW DFT. rev-vdW-DF2 made the structures and vibrations, from starts that learned potentials proposed, and r²SCAN+rVV10, optB88-vdW and RPBE are single points on those structures. optB88-vdW is close kin to rev-vdW-DF2, so their agreement shows little, and RPBE has no dispersion, so it binds large fragments too weakly. A star marks what is adsorbed. Each fragment is alone in its cell on a clean face, where a film that grows is crowded and rough. Energies are electronic, with no zero-point energy unless they say so. Against 9 binding energies of H, O and small molecules on Ru, Rh and Ir, derived from measurements, the mean absolute error was 0.33 eV (29% of the mean size) in rev-vdW-DF2, 0.49 (43%) in r²SCAN+rVV10, 0.33 (29%) in optB88-vdW and 0.29 (25%) in RPBE. In rev-vdW-DF2, all of them were too strong. RPBE's error is mostly that of NH₃ and two alkanes, which it binds too weakly or not at all. In rev-vdW-DF2, 7 differences between them of over 0.2 eV (0.61 on average) were 25% off, and 100% had the right sign. So rev-vdW-DF2 missed our pass mark (0.2 eV and 25%, with differences under 50% off and 85% right in sign). Trends between faces are barely tested. No measured case had a halogen, a precursor or a large ligand, or was on Mo or a compound."], "members": [{"member": "CsCl-type RuSi(110)", "rev-vdW-DF2": -1.0, "r²SCAN+rVV10": -1.08, "optB88-vdW": -0.92, "RPBE": 0.86}, {"member": "IrSi(011)", "rev-vdW-DF2": -1.86, "r²SCAN+rVV10": -2.22, "optB88-vdW": -1.81, "RPBE": -0.1}, {"member": "NiSi(010)", "rev-vdW-DF2": -2.14, "r²SCAN+rVV10": -2.5, "optB88-vdW": -2.11, "RPBE": -0.43}, {"member": "NiSi(111)", "rev-vdW-DF2": -1.78, "r²SCAN+rVV10": -2.09, "optB88-vdW": -1.75, "RPBE": -0.06}, {"member": "NiSi₂(111)", "rev-vdW-DF2": -0.94, "r²SCAN+rVV10": -1.07, "optB88-vdW": -1.06, "RPBE": 0.4}, {"member": "δ-Ni₂Si(100)", "rev-vdW-DF2": -2.03, "r²SCAN+rVV10": -2.29, "optB88-vdW": -1.99, "RPBE": -0.39}], "agreement": {"margin": 0.05, "all methods but RPBE": {"on_each_member's_sign": {"agree": 6, "disagree": 0}, "on_each_pair's_order": {"agree": 14, "disagree": 1}}, "all methods": {"on_each_member's_sign": {"agree": 4, "disagree": 2}, "on_each_pair's_order": {"agree": 12, "disagree": 1, "too_close_to_tell": 2}}, "r²SCAN+rVV10 against rev-vdW-DF2": {"on_each_member's_sign": {"agree": 6, "disagree": 0}, "on_each_pair's_order": {"agree": 14, "disagree": 0, "too_close_to_tell": 1}, "mean_difference": -0.25, "mean_absolute_difference_as_percent_of_the_mean_size": 15.4, "mean_absolute_difference_in_changes_between_members_as_percent_of_their_mean_size": 23.3}, "optB88-vdW against rev-vdW-DF2": {"on_each_member's_sign": {"agree": 6, "disagree": 0}, "on_each_pair's_order": {"agree": 14, "disagree": 1}, "mean_difference": 0.0183, "mean_absolute_difference_as_percent_of_the_mean_size": 3.6, "mean_absolute_difference_in_changes_between_members_as_percent_of_their_mean_size": 11.7}, "RPBE against rev-vdW-DF2": {"on_each_member's_sign": {"agree": 4, "disagree": 2}, "on_each_pair's_order": {"agree": 12, "disagree": 1, "too_close_to_tell": 2}, "mean_difference": 1.67, "mean_absolute_difference_as_percent_of_the_mean_size": 102.9, "mean_absolute_difference_in_changes_between_members_as_percent_of_their_mean_size": 32.4}}}]}